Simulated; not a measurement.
{"formula": "SmPt2Ge2", "space_group": "P4/nmm", "property": "orbital make-up of the electronic states", "method": {"name": "r²SCAN, with Löwdin's projections of the states", "program": "our DFT code", "known_error": "In our tests on 61 crystals, our DFT code and VASP agreed within 0.05 eV on a centre and 1 point on a share nine times in ten, but another choice of orbitals often changes a share by 10 to 60% of itself, and typically moves a centre by 0.1 eV, or by 0.3 for an early metal's d and 0.7 for a metal's p."}, "notes": ["Our DFT code projects the states on free atoms' orbitals, made orthogonal by Löwdin's method, and our own script averages over energy, so counts and shares are approximate.", "A shell's centre is the mean energy of the middle 80% of its filled states, over all its element's atoms, and its marks are the means around their 10% and 90% points. Its count includes its share of the bonds, so a formally empty shell has one too.", "Energies are from the Fermi level, and states are counted down to −12 eV, or −17 for Sm 5d, Ge 4s and Ge 4p. A shell may have gaps between its marks, so its centre is a mean and needn't be a level. Weight in a distant band can pull a mark far out, and the centre too.", "Densities of states are of both spins, and are converged to about 5%, except beside narrow peaks and in dips. Those at the Fermi level are averaged over about 0.1 eV, so beside a steep edge they take in its tail.", "The rest of the states lies in shells that aren't named, such as most elements' outer s, or in no orbital, as between the atoms. Most metals' empty p shells aren't projected on, so their neighbours' counts and shares take in part of that weight.", "The d shell of Sm is wide enough to take in part of the neighbours' states, so its weight in the filled states and at the Fermi level can be too high.", "These states are calculated without spin–orbit coupling, which would split Pt 5d.", "The remaining notes are on the crystal's structure and ground state.", "A real form can lie above another if it is made at high pressure or temperature. DFT can also misrank two forms, as r²SCAN puts rutile above anatase, and hcp Co above bcc.", "Sm is calculated as trivalent, with its 4f electrons held in the core, so their moment and levels are left out. Its PAW file is pslibrary's, regenerated with an added f projector that was set by agreement with VASP.", "The ground state's values with spin–orbit coupling are our DFT code's without it, plus the changes that VASP finds in r²SCAN, since our DFT code can't add it with our PAW files that hold 4f electrons in the core."], "structure": {"origin_choice": 2, "cell": {"a": 4.344, "c": 9.919}, "sites": [["Sm", "2c", 0.25, 0.25, 0.2532], ["Pt", "2a", 0.75, 0.25, 0], ["Pt", "2c", 0.25, 0.25, 0.6228], ["Ge", "2b", 0.75, 0.25, 0.5], ["Ge", "2c", 0.25, 0.25, 0.8692]], "relaxed_in": "r²SCAN", "starting_structure": "a calculated one from the Materials Project"}, "values": {"filled_shells": {"Sm 5d": {"electrons_per_atom": 2.2, "centre_eV": -2.77, "lower_mark_eV": -8.2, "upper_mark_eV": -0.4}, "Pt 5d": {"electrons_per_atom": 9.0, "centre_eV": -4.09, "lower_mark_eV": -6.1, "upper_mark_eV": -2.0}, "Ge 4s": {"electrons_per_atom": 1.4, "centre_eV": -9.53, "lower_mark_eV": -11.4, "upper_mark_eV": -3.1}, "Ge 4p": {"electrons_per_atom": 2.9, "centre_eV": -4.09, "lower_mark_eV": -7.0, "upper_mark_eV": -0.8}}, "states_at_the_fermi_level_per_eV_per_atom": 0.49, "mean_states_per_eV_per_atom_in_ranges_from_the_fermi_level": {"−1.5 to 0 eV": 0.47, "−0.3 to 0 eV": 0.43, "0 to 0.3 eV": 0.46, "0 to 1.5 eV": 0.34}, "shares_at_the_fermi_level_percent": {"Sm 5d": 30, "Pt 5d": 29, "Ge 4p": 28, "Ge 4s": 6, "the rest": 7}, "states_at_the_fermi_level_per_eV_per_atom_of_its_element": {"Sm 5d": 0.73, "Pt 5d": 0.36, "Ge 4s": 0.075, "Ge 4p": 0.34}}, "ground_state": {"method": "r²SCAN", "program": "our DFT code", "energy_above_hull_meV_per_atom": 13, "magnetic_order_without_4f_moments": "none"}, "notes_on_the_results": {"notes": ["Within 1.5 eV of the Fermi level the density of states, per eV and atom and averaged over about 0.1 eV, is highest (0.58) at −0.50 eV. Within 1.5 eV of the Fermi level it is lowest (0.23) at +1.35 eV.", "The remaining notes are on the crystal's structure and ground state.", "The crystal lies 13 meV per atom above another structure of this formula, one built by analogy with a form of LaPt₂Ge₂, in space group P2_1/c."]}, "run_times": {"this_property": ["Our DFT code, r²SCAN single point with density of states (10 atoms, 256 k-points, 1,575-point k-mesh for the density of states): 19 s on 16 vCPUs (AMD EPYC)."]}}